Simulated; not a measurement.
{"material": "amorphous ZrO₂", "defect": "Se in place of O", "method": "These results are calculated by density functional theory, in the hybrid HSE06 unless a key names another functional. The film is modelled by 6 periodic cells, with no surface, which were chosen from 12 for a low energy and a wide gap. First the learned potential PET-MAD-S 1.6 quenched them from the melt at about 70 K/ps, with springs to keep hot anions from pairing. r²SCAN then aged each by keeping whichever of over 100 local disturbances lowered it, and r²SCAN+rVV10 relaxed it to zero stress. Plain r²SCAN then relaxed its atoms once more. Each site is a random O atom of a cell. The film only relaxes about the defect, and isn't melted or annealed with it, so an impurity that was there during growth may be bonded otherwise. Our plane-wave PAW DFT code relaxed each charge at fixed volume and spin, first in r²SCAN (500 eV) from distorted starts and from the neighbouring charges' structures, and then in HSE06 (450 eV) from the best of those, at Γ. Spin–orbit coupling and zero-point motion are left out. Charged cells have Kumagai and Oba's correction, and vertical levels that of Gake et al., both in our own code, with the film's dielectric constants from perturbation theory in r²SCAN, at Γ in one to three of its cells.", "known_error": "In our tests, mostly on vacancies, H and main-group guests in oxides and nitrides, a site's thermodynamic level in HSE06 moved by 0.05 eV in VASP at the same structures (root mean square), by 0.2 in a cell four times as large, and by 0.2 with 60% more starts, which moved a mean of six sites by 0.1. Most hardly moved, and a few by 1 eV or more. Those starts moved HSE06's vertical levels by 0.4 eV, and formation energies in both HSE06 and r²SCAN by 0.2, apart from two sites in Si₃N₄. Where we compared them, HSE06's gaps of such cells lay from about 1.5 eV under measured ones (SiO₂ and AlN) to about 1 over (Nb₂O₅), so whether a level near an edge is in a real film's gap isn't settled.", "check_against_measurements": "In HSE06, eleven vertical levels in amorphous oxides were 0.9 eV from measured absorption, photoemission and detrapping energies (root mean square), which misses our bar of 0.6, though an absorption also has the attraction that these leave out. The error in a change was 1.2 eV, against 2.1 for predicting none. HSE06's thermodynamic levels in two silicate glasses failed against redox potentials in melts: under 80% of pairs were in order, and changes were worse than predicting none. A melt compensates each charge and these cells don't, and the errors follow the defect's charge, by about 1 eV for each unit.", "definitions": "A level is the Fermi level at which two relaxed charges are equal in energy, whatever barrier lies between them. A vertical level keeps the atoms of its first charge, and has no attraction between electron and hole. Each method's edges are its own highest filled and lowest empty levels of the same cell with nothing added. They can be tail states, and they and the film's own traps can lie on the miscoordinated atoms that a fast quench leaves. U is the level at which a charge gains an electron less that at which it loses one. It is given only at sites where every carrier is on or beside the defect, so its mean needn't be the difference of the mean levels. A carrier counts as spread if under about half of it lies in a sphere of 15 atoms' volume. So small a cell can't hold a shallow, hydrogen-like state. A state with no unpaired electron is spin-restricted. Each method has its own state of each charge, which is the lowest that it found, except that one with a spread carrier has to be 0.7 eV lower to count, and one with a carrier trapped elsewhere 0.5 eV. Charges that weren't tried can be lower, as the film itself can trap further carriers. A bond is any contact within 0.45 Å of the covalent radii's sum that no third atom bridges at over 80°. Formation energies have the Fermi level at the method's own valence edge, and exchange atoms with trigonal Se and O₂ molecules. They leave out what the glass itself gained, where undoing the defect shows a gain. An atom's spin or share is that in its Voronoi cell.", "charges_tried": ["+2", "+1", "0", "−1"], "site": "5 of 6", "place_angstrom": [1.28, 7.68, 4.29], "bonds_of_the_O_that_was_there_in_r2scan": "Zr at 2.15, Zr at 2.19, Zr at 2.23, Zr at 2.43 Å", "the_host_cells_atoms_by_number_of_bonds_in_r2scan": {"O": {"2": 2, "3": 42, "4": 27, "5": 1}, "Zr": {"5": 1, "6": 13, "7": 16, "8": 6}}, "structure_before_relaxing_made_from_the_r2scan_host": {"lattice_angstrom": [[11.204, 0.225, 0.148], [0.222, 10.818, -0.21], [0.147, -0.21, 11.094]], "positions_angstrom": {"O1": [10.89, 10.2, 6.5], "O2": [0.36, 4.47, 8.98], "O3": [2.7, 1.7, 4.26], "O4": [1.97, 10.28, 7.81], "O5": [10.08, 2.82, 10.54], "O6": [5.48, 2.83, 4.78], "O7": [5.04, 0.45, 3.21], "O8": [6.17, 8.89, 4.09], "O9": [1.92, 9.09, 10.5], "O10": [4.14, 3.15, 9.76], "O11": [0.84, 1.11, 2.37], "O12": [7.77, 1.85, 2.73], "O13": [2.63, 1.55, 0.39], "O14": [1.19, 3.8, 0.32], "O15": [4.67, 7.08, 9.78], "O16": [3.24, 2.9, 6.46], "O17": [2.52, 5.21, 7.84], "O18": [7.47, 0.06, 6.06], "O19": [2.7, 5.44, 1.47], "O20": [10.28, 1.81, 4.56], "O21": [6.87, 7.38, 0.7], "O22": [0.3, 4.13, 6.04], "O23": [10.19, 2.56, 7.76], "O24": [10.8, 9.93, 1.43], "O25": [4.38, 7.54, 1.71], "O26": [7.12, 6.85, 3.22], "O27": [11.03, 7.25, 10.78], "O28": [4.79, 0.23, 5.97], "O29": [9.69, 4.94, 4.52], "O30": [9.7, 10.87, 9.05], "O31": [9.7, 5.46, 0.85], "O32": [10.07, 2.91, 2.05], "O33": [9.14, 7.84, 1.9], "O34": [2.51, 10.11, 5.38], "O35": [2.15, 5.13, 4.26], "O36": [9.0, 8.88, 10.55], "O37": [9.23, 0.97, 0.76], "O38": [6.36, 2.26, 7.9], "O39": [8.51, 8.19, 6.68], "O40": [6.8, 10.05, 9.03], "O41": [8.43, 10.26, 3.4], "O42": [9.81, 7.74, 4.38], "O43": [4.18, 0.34, 8.48], "O44": [7.2, 5.64, 5.64], "O45": [0.42, 6.78, 6.59], "O46": [3.89, 7.79, 4.62], "O47": [4.35, 9.53, 10.66], "O48": [1.83, 1.82, 8.64], "O49": [10.95, 10.18, 3.94], "O50": [1.6, 7.66, 1.62], "O51": [2.91, 10.03, 2.82], "O52": [8.48, 4.42, 7.31], "O53": [7.82, 2.66, 5.45], "O54": [4.72, 5.53, 3.45], "O55": [4.66, 5.13, 5.95], "O56": [5.74, 7.42, 6.9], "O57": [7.32, 7.23, 9.29], "O58": [0.99, 1.46, 6.32], "O59": [2.79, 7.69, 7.61], "O60": [0.53, 0.34, 10.2], "O61": [7.14, 1.96, 10.75], "O62": [0.31, 8.46, 8.47], "O63": [6.81, 9.99, 0.74], "O64": [9.6, 6.25, 8.82], "O65": [7.54, 4.67, 2.09], "O66": [2.15, 6.25, 10.26], "O67": [5.98, 4.94, 8.21], "O68": [3.77, 3.03, 2.38], "O69": [11.19, 6.23, 2.79], "O70": [7.97, 4.44, 10.28], "O71": [5.27, 4.54, 0.44], "Zr72": [6.42, 3.89, 6.37], "Zr73": [3.07, 7.94, 0.08], "Zr74": [6.74, 1.24, 4.27], "Zr75": [5.82, 5.89, 1.76], "Zr76": [6.13, 8.51, 10.31], "Zr77": [9.62, 4.12, 9.04], "Zr78": [8.42, 3.24, 0.89], "Zr79": [3.2, 1.03, 2.34], "Zr80": [0.26, 2.06, 0.53], "Zr81": [7.96, 0.06, 10.62], "Zr82": [11.11, 0.8, 8.26], "Zr83": [11.08, 8.49, 2.81], "Zr84": [0.84, 6.49, 8.65], "Zr85": [8.92, 6.85, 10.73], "Zr86": [10.99, 9.47, 10.43], "Zr87": [6.07, 3.49, 9.68], "Zr88": [9.68, 0.8, 2.75], "Zr89": [4.27, 6.28, 7.85], "Zr90": [3.67, 3.69, 4.51], "Zr91": [6.09, 0.3, 7.6], "Zr92": [0.67, 5.75, 0.69], "Zr93": [7.34, 8.83, 2.36], "Zr94": [0.93, 0.61, 4.47], "Zr95": [1.55, 3.49, 7.53], "Zr96": [9.26, 9.5, 5.44], "Zr97": [7.84, 6.55, 7.5], "Zr98": [3.29, 3.73, 0.51], "Zr99": [2.96, 0.88, 6.88], "Zr100": [2.69, -0.08, 9.9], "Zr101": [9.7, 3.31, 5.79], "Zr102": [1.42, 8.63, 6.53], "Zr103": [9.01, 5.92, 2.86], "Zr104": [5.75, 6.85, 4.9], "Zr105": [2.85, 6.77, 3.14], "Zr106": [4.32, 9.78, 4.24], "Zr107": [0.25, 5.83, 4.84], "Se108": [1.28, 7.68, 4.29]}}, "gap_in_hse06_ev": 5.26, "gap_in_r2scan_ev": 4.09, "levels": [{"charges": "+2/+1", "above_valence_edge_in_hse06_ev": 2.83, "below_conduction_edge_in_hse06_ev": 2.43, "above_valence_edge_in_r2scan_ev": 1.82}, {"charges": "+1/0", "above_valence_edge_in_hse06_ev": 1.89, "below_conduction_edge_in_hse06_ev": 3.37, "above_valence_edge_in_r2scan_ev": 1.16}, {"charges": "0/−1", "above_valence_edge_in_hse06_ev": 4.92, "below_conduction_edge_in_hse06_ev": 0.34, "above_valence_edge_in_r2scan_ev": 4.05, "notes_on_hse06": ["Here the spin changes on the atoms beside the Se, and hardly on the Se itself."]}, {"charges": "+2/0", "above_valence_edge_in_hse06_ev": 2.36, "below_conduction_edge_in_hse06_ev": 2.9, "above_valence_edge_in_r2scan_ev": 1.49}], "vertical_levels": [{"from_charge": "+2", "to_charge": "+1", "above_valence_edge_in_hse06_ev": 4.86, "below_conduction_edge_in_hse06_ev": 0.4}, {"from_charge": "+1", "to_charge": "+2", "above_valence_edge_in_hse06_ev": 0.73, "below_conduction_edge_in_hse06_ev": 4.53}, {"from_charge": "+1", "to_charge": "0", "above_valence_edge_in_hse06_ev": 3.15, "below_conduction_edge_in_hse06_ev": 2.11}, {"from_charge": "0", "to_charge": "+1", "above_valence_edge_in_hse06_ev": 0.8, "below_conduction_edge_in_hse06_ev": 4.46}, {"from_charge": "−1", "to_charge": "0", "above_valence_edge_in_hse06_ev": 4.23, "below_conduction_edge_in_hse06_ev": 1.03}], "u_by_charge_in_hse06_ev": {"+1": -0.94, "0": 3.03}, "states_in_hse06": [{"charge": "+2", "unpaired_electrons": 0, "carriers": "on or beside the defect", "lowest_of_the_charges_tried_at_fermi_levels": "below 2.36 eV", "formation_energy_in_r2scan_ev": 3.06, "correction_included_in_hse06_ev": 0.65, "bonds_of_the_added_Se": "O at 1.85, Zr at 2.60, Zr at 2.60, Zr at 2.73 Å", "new_bonds_between_anions": ["O42–Se108 at 1.85 Å"], "unpaired_electrons_tried_in_either_method": [0, 2], "starts": {"HSE06": 1, "r²SCAN": 15}, "largest_force_ev_per_angstrom": 0.035, "relaxed_positions_of_atoms_that_moved_over_0.15_angstrom": {"O4": [1.93, 10.36, 7.99], "O11": [0.89, 1.24, 2.47], "O12": [7.68, 1.89, 2.9], "O19": [2.75, 5.41, 1.27], "O24": [10.79, 10.23, 1.36], "O25": [4.45, 7.45, 1.54], "O27": [10.97, 7.54, 11.34], "O33": [9.09, 7.87, 2.23], "O34": [2.59, 10.14, 5.57], "O37": [8.94, 1.05, 0.86], "O39": [8.65, 8.06, 6.31], "O41": [8.28, 10.27, 3.46], "O42": [10.66, 7.93, 4.52], "O45": [0.56, 6.72, 6.56], "O46": [3.78, 7.76, 4.45], "O47": [4.36, 9.42, 10.55], "O49": [10.76, 10.3, 3.82], "O51": [2.8, 10.1, 2.99], "O52": [8.52, 4.58, 7.32], "O57": [7.44, 7.26, 9.2], "O59": [2.95, 7.76, 7.64], "O62": [0.31, 8.3, 8.58], "O64": [9.8, 6.26, 8.97], "O66": [1.95, 6.33, 10.18], "O71": [5.3, 4.38, 0.47], "Zr78": [8.33, 3.13, 0.78], "Zr82": [11.1, 0.96, 8.35], "Zr83": [11.02, 8.59, 2.37], "Zr84": [0.78, 6.29, 8.51], "Zr88": [9.53, 0.93, 2.83], "Zr96": [9.33, 9.69, 5.44], "Zr97": [7.81, 6.62, 7.35], "Zr102": [1.45, 8.73, 6.9], "Zr103": [9.03, 5.81, 2.76], "Zr105": [2.99, 6.6, 2.91], "Zr107": [0.33, 5.66, 4.81], "Se108": [1.26, 8.13, 4.37]}}, {"charge": "+1", "unpaired_electrons": 1, "carriers": "on or beside the defect", "formation_energy_in_r2scan_ev": 4.88, "correction_included_in_hse06_ev": 0.25, "bonds_of_the_added_Se": "Zr at 2.57, Zr at 2.59, Zr at 2.59, Zr at 2.66 Å", "atoms_with_most_spin": [{"atom": "Se108", "spin": 0.5}, {"atom": "O42", "spin": 0.18, "from_the_added_atom_angstrom": 2.7, "bonds": "Zr at 2.16, Zr at 2.17, Zr at 2.38, Zr at 2.70 Å"}, {"atom": "O46", "spin": 0.18, "from_the_added_atom_angstrom": 2.4, "bonds": "Zr at 2.10, Zr at 2.12, Zr at 2.13 Å"}], "unpaired_electrons_tried_in_either_method": [1], "starts": {"HSE06": 2, "r²SCAN": 12}, "largest_force_ev_per_angstrom": 0.026, "relaxed_positions_of_atoms_that_moved_over_0.15_angstrom": {"O4": [1.96, 10.39, 7.95], "O19": [2.71, 5.39, 1.3], "O25": [4.4, 7.43, 1.55], "O34": [2.61, 10.2, 5.55], "O37": [9.07, 1.02, 0.82], "O39": [8.62, 8.15, 6.58], "O42": [10.07, 7.81, 4.39], "O46": [3.9, 7.77, 4.44], "O49": [10.84, 10.25, 3.84], "O51": [2.86, 10.12, 2.97], "O59": [3.03, 7.84, 7.55], "Zr83": [10.98, 8.53, 2.58], "Zr84": [0.66, 6.38, 8.63], "Zr102": [1.47, 8.74, 6.86], "Zr105": [3.0, 6.59, 2.91], "Se108": [1.47, 8.08, 4.37]}}, {"charge": "0", "unpaired_electrons": 0, "lowest_of_the_charges_tried_at_fermi_levels": "above 2.36 eV and below 4.92 eV", "formation_energy_in_r2scan_ev": 6.04, "bonds_of_the_added_Se": "Zr at 2.53, Zr at 2.54, Zr at 2.57, Zr at 2.61 Å", "unpaired_electrons_tried_in_either_method": [0], "starts": {"HSE06": 1, "r²SCAN": 9}, "largest_force_ev_per_angstrom": 0.033, "relaxed_positions_of_atoms_that_moved_over_0.15_angstrom": {"O25": [4.38, 7.45, 1.56], "O33": [9.07, 7.82, 1.74], "O34": [2.62, 10.18, 5.5], "O37": [9.08, 1.02, 0.8], "O39": [8.71, 8.14, 6.66], "O41": [8.32, 10.37, 3.32], "O42": [9.51, 7.91, 4.13], "O46": [4.02, 7.75, 4.47], "O49": [10.77, 10.26, 3.83], "O56": [5.88, 7.38, 6.84], "O59": [3.06, 7.82, 7.48], "Zr83": [10.89, 8.54, 2.6], "Zr84": [0.66, 6.36, 8.67], "Zr94": [0.86, 0.54, 4.59], "Zr102": [1.47, 8.69, 6.8], "Zr105": [3.02, 6.68, 2.96], "Zr107": [0.34, 5.68, 4.86], "Se108": [1.34, 8.04, 4.34]}}, {"charge": "−1", "unpaired_electrons": 1, "carriers": "on or beside the defect", "lowest_of_the_charges_tried_at_fermi_levels": "above 4.92 eV", "formation_energy_in_r2scan_ev": 10.09, "correction_included_in_hse06_ev": -0.12, "bonds_of_the_added_Se": "Zr at 2.52, Zr at 2.54, Zr at 2.58, Zr at 2.63, Zr at 3.14 Å", "atoms_with_most_spin": [{"atom": "Zr105", "spin": 0.28, "from_the_added_atom_angstrom": 2.6, "bonds": "O at 2.08, O at 2.14, O at 2.16, O at 2.18, O at 2.20, O at 2.29, Se at 2.58 Å"}, {"atom": "Zr107", "spin": 0.25, "from_the_added_atom_angstrom": 2.6, "bonds": "O at 2.03, O at 2.06, O at 2.07, O at 2.14, O at 2.26, Se at 2.63 Å"}], "other_minima": [{"uncorrected_energy_over_this_in_hse06_ev": -0.16, "unpaired_electrons": 1, "carriers": "some trapped elsewhere in the film"}], "unpaired_electrons_tried_in_either_method": [1], "starts": {"HSE06": 2, "r²SCAN": 10}, "largest_force_ev_per_angstrom": 0.008, "relaxed_positions_of_atoms_that_moved_over_0.15_angstrom": {"O1": [10.96, 10.34, 6.46], "O3": [2.54, 1.8, 4.25], "O4": [1.97, 10.35, 7.95], "O12": [7.74, 2.08, 2.76], "O24": [10.7, 10.03, 1.32], "O33": [9.07, 7.75, 1.64], "O34": [2.67, 10.18, 5.55], "O37": [9.11, 1.09, 0.81], "O39": [8.8, 8.1, 6.58], "O41": [8.26, 10.53, 3.36], "O42": [9.2, 8.16, 3.93], "O45": [0.59, 6.67, 6.65], "O49": [10.7, 10.3, 3.82], "O51": [2.89, 10.11, 2.98], "O56": [5.89, 7.4, 6.86], "O59": [3.04, 7.82, 7.54], "O69": [11.04, 6.33, 2.82], "Zr83": [10.82, 8.55, 2.58], "Zr84": [0.72, 6.36, 8.67], "Zr88": [9.63, 0.97, 2.79], "Zr93": [7.46, 8.82, 2.48], "Zr94": [0.9, 0.46, 4.58], "Zr102": [1.47, 8.69, 6.81], "Zr105": [2.95, 6.66, 3.06], "Zr107": [0.36, 5.72, 4.84], "Se108": [1.26, 8.14, 4.34]}}]}